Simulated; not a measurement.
{"formula": "Mg", "space_group": "P6_3/mmc", "property": "the optical frequencies, with the atoms that move in each", "method": {"name": "lattice dynamics at Γ, starting from the crystal as relaxed in r²SCAN0", "program": "our DFT code", "run_in": "r²SCAN0", "as_run": ["Our DFT code calculated the vibrations at Γ from displacements in r²SCAN0, for the relaxed crystal. No second code here has checked a metal's vibrations in a hybrid."], "in_general": "The harmonic frequencies at the zone centre of the primitive cell are calculated in the ground state's own method and magnetic order, for a metal or an insulator. They leave out the longitudinal shift, anharmonicity and the rest of the zone, so they can't show that a crystal is stable. Against 15 or more crystals' measurements, r²SCAN's and HSE06's highest frequency was typically 2 or 3% off, more if soft. Our DFT code gives the force constants, or VASP the forces on displaced atoms, from which our own scripts take them. The scripts impose the crystal's symmetry and the acoustic sum rule, and find the modes."}, "values": {"lowest_optical_vibration_at_Γ_in_cm⁻¹": 137, "highest_vibration_at_Γ_without_the_longitudinal_shift_in_cm⁻¹": 267}, "structure": {"cell": {"a": 3.188, "c": 5.124}, "sites": [["Mg", "2c", "1/3", "2/3", 0.25]], "relaxed_in": "r²SCAN0", "starting_structure": "a measured one from the Crystallography Open Database"}, "notes_on_the_results": {"notes": ["Our DFT code calculated the vibrations at Γ from displacements in r²SCAN0, for the relaxed crystal. No second code here has checked a metal's vibrations in a hybrid.", "Optical vibrations at Γ in cm⁻¹: 137 (×2), 267.", "The root mean square of all the frequencies at Γ, with the three acoustic ones as zero, is 135 cm⁻¹."]}, "run_times": {"this_calculation": ["Our DFT code, r²SCAN0 finite-difference Γ-point phonons with their ground state (2 atoms, 5,733 k-points): 4.5 min on 32 vCPUs (Intel Xeon).", "Our DFT code, r²SCAN single point with band energies (2 atoms, 1,152 k-points, bands at 356 k-points): 4 s on 4 vCPUs (AMD EPYC).", "Together these used 2.4 vCPU-hours."]}}